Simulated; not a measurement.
{"formula": "CdZnSe2", "space_group": "Cm", "property": "electronic permittivity and Born charges", "method": {"name": "HSE06 perturbation theory, with the ions held, on the structure from r²SCAN+rVV10", "program": "dft", "known_error": "In our tests of HSE06 on 19 crystals without moments, the electronic permittivity was typically 2% from the measured one, and at worst 35% too low."}, "notes": ["Those differ slightly, which adds to the error of any difference between the runs, and can by itself fail a check.", "The indices and the reflectance, at normal incidence, hold well below the gap and above the vibrations, and the polarisability is by Clausius and Mossotti's relation. A single permittivity is a mean over directions, and the single index and the reflectance follow from the mean electronic permittivity. The principal indices are listed lowest first, and the birefringence is their spread.", "Tensors have x along a and y in the plane of a and b, and a Born tensor is that of the atom at its site's listed position, with a row for each direction of the field. An element's sites are numbered in the structure's order.", "The structure's stability wasn't tested in HSE06.", "The remaining notes are on the crystal's structure and ground state.", "The gap in r²SCAN+rVV10 is typically 20 to 30% too narrow, by our tests."], "caution": "Some of these results are doubtful; see the notes after them.", "structure": {"cell": {"a": 13.726, "b": 4.123, "c": 7.23, "beta": 99.62}, "sites": [["Cd", "2a", 0, 0, 0], ["Cd", "2a", 0.2438, 0, 0.7335], ["Zn", "2a", 0.4926, 0, 0.484], ["Zn", "2a", 0.7485, 0, 0.2447], ["Se", "2a", 0.1949, 0, 0.0709], ["Se", "2a", 0.4381, 0, 0.7878], ["Se", "2a", 0.6731, 0, 0.5285], ["Se", "2a", 0.9295, 0, 0.3179]], "relaxed_in": "r²SCAN+rVV10", "starting_structure": "a calculated one from the Alexandria database"}, "values": {"electronic_permittivity": 6.1, "refractive_index": 2.47, "principal_refractive_indices": [2.464, 2.465, 2.481], "birefringence": 0.017, "reflectance_below_the_gap": 0.179, "electronic_polarisability_Å3_per_formula_unit": 15.2, "electronic_permittivity_tensor": [[6.08, 0, 0], [0, 6.07, 0], [0, 0, 6.16]], "born_charges_e": [{"site": "Cd1", "mean": 2.19, "tensor": [[2.17, 0, 0.06], [0, 2.11, 0], [0.01, 0, 2.28]]}, {"site": "Cd2", "mean": 2.19, "tensor": [[2.18, 0, 0], [0, 2.1, 0], [0.09, 0, 2.3]]}, {"site": "Zn1", "mean": 2.1, "tensor": [[2.11, 0, -0.08], [0, 2.14, 0], [-0.02, 0, 2.04]]}, {"site": "Zn2", "mean": 2.09, "tensor": [[2.1, 0, 0.01], [0, 2.17, 0], [-0.09, 0, 1.98]]}, {"site": "Se1", "mean": -2.14, "tensor": [[-2.02, 0, -0.01], [0, -2.24, 0], [-0.06, 0, -2.14]]}, {"site": "Se2", "mean": -2.15, "tensor": [[-2.1, 0, 0.01], [0, -2.02, 0], [0.05, 0, -2.32]]}, {"site": "Se3", "mean": -2.14, "tensor": [[-2.27, 0, 0.04], [0, -2.03, 0], [0.07, 0, -2.14]]}, {"site": "Se4", "mean": -2.13, "tensor": [[-2.17, 0, -0.03], [0, -2.23, 0], [-0.04, 0, -2.01]]}]}, "ground_state": {"method": "r²SCAN+rVV10", "program": "dft", "energy_above_hull_meV_per_atom": 10, "magnetic_order": "none"}, "notes_on_the_results": {"notes": ["The field's k-mesh was a little too coarse. So HSE06's response is corrected by two thirds of the change that r²SCAN shows from that mesh to a converged one, since HSE06's electronic permittivity changed by about that share in our tests. Uncorrected, the mean electronic permittivity is 5.94.", "Where the gap without exact exchange is narrow or closed, as it is here, HSE06's electronic permittivity can be far off.", "The remaining notes are on the crystal's structure and ground state.", "Another structure of this formula, one built by analogy in space group I-42d, lies 5 meV per atom below the crystal."]}, "run_times": {"this_property": ["HSE06 single point (8 atoms, 48 k-points): 30 s on 16 vCPUs (AMD EPYC).", "HSE06 DFPT permittivity and Born charges with their ground state (8 atoms, 48 k-points): 13 min on 16 vCPUs (AMD EPYC).", "r²SCAN DFPT permittivity and Born charges with their ground state (8 atoms, 48 k-points): 62 s on 16 vCPUs (AMD EPYC).", "r²SCAN DFPT permittivity and Born charges with their ground state (8 atoms, 128 k-points, 363-point k-mesh for the density and further k-points of its own for the field's response): 1.7 min on 16 vCPUs (AMD EPYC).", "Together these used 4.3 vCPU-hours."]}}